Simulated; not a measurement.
{"formula": "ScZrGe", "space_group": "P4/nmm", "property": "relaxed structure and formation energy", "method": {"name": "r²SCAN", "program": "dft", "known_error": "On alloys and other crystals with few anions or none in our tests, it missed measured formation enthalpies by 0.05 eV per atom and volumes by 1.5% on average. Its competing phases and elements may have used any of our builds. Put on one zero, their energies agreed within 0.13 meV per atom in nine of ten, but about one magnetic run in fifty ended in another state."}, "notes": ["A learned potential took the relaxation's first steps, and DFT finished it. No distortion of lower symmetry was looked for, except any that an order of spins or orbitals brings, so the crystal may be unstable against one.", "The hull is built from a list of measured and predicted phases of these elements, in the same method. Most of those were relaxed by a learned potential and then loosely by DFT, which in a few left the potential's cell as it was.", "In our tests the cohesive energies of 22 transition metals missed by 0.4 eV per atom on average, and a compound carries its elements' errors in proportion.", "The states at the Fermi level are averaged over about 0.1 eV.", "The formation energy is relative to hcp Sc (ferromagnetic in r²SCAN, unlike the real metal; the moments lower that metal by about 40 meV per Sc atom), ω-Zr (lower in r²SCAN than its usual form) and diamond Ge.", "Our list of phases has no other structure of this formula, so none was compared."], "values": {"formation_energy_eV_per_atom": -0.75, "energy_above_hull_meV_per_atom": 64, "cohesive_energy_eV_per_atom": 5.28, "band_gap_eV": 0.0, "states_at_fermi_level_per_eV_per_atom": 0.58, "unenhanced_sommerfeld_coefficient_mJ_per_K2_per_mol_of_atoms": 1.36, "density_g_per_cm3": 5.54, "volume_Å3_per_atom": 20.85, "magnetic_order": "none", "dimensions_of_bonding": 3, "is_polar": false, "nearest_neighbours_Å": {"Sc–Ge": 2.81, "Zr–Zr": 2.88}, "neighbours": {"Sc": "5 Ge (1 at 2.81 and 4 at 2.93 Å), 4 Zr at 3.33 Å and 4 Sc at 3.67 Å", "Zr": "4 Zr at 2.88 Å, 4 Ge at 2.93 Å and 4 Sc at 3.33 Å [distorted cuboctahedron]", "Ge": "5 Sc (1 at 2.81 and 4 at 2.93 Å) and 4 Zr at 2.93 Å"}, "lowest_mixture_of_other_formulas": [{"formula": "Sc5Ge3", "space_group": "P6_3/mcm", "share_of_atoms": 0.522, "formation_energy_eV_per_atom": -0.919, "structure_is_from": "the Materials Project"}, {"formula": "Zr2Ge", "space_group": "I4/mcm", "share_of_atoms": 0.413, "formation_energy_eV_per_atom": -0.806, "structure_is_by_analogy": true}, {"formula": "ScZr8", "space_group": "P6/mmm", "share_of_atoms": 0.065, "formation_energy_eV_per_atom": -0.02, "structure_is_by_analogy": true}], "energy_above_that_mixture_meV_per_atom": 64}, "structure": {"origin_choice": 2, "cell": {"a": 4.071, "c": 7.548}, "sites": [["Sc", "2c", 0.25, 0.25, 0.3488], ["Zr", "2a", 0.75, 0.25, 0], ["Ge", "2c", 0.25, 0.25, 0.7217]], "relaxed_in": "r²SCAN", "before_relaxation": {"source": "a calculated one from the Alexandria database", "space_group": "P4/nmm", "origin_choice": 2, "cell": {"a": 4.079, "c": 7.576}, "sites": [["Sc", "2c", 0.25, 0.25, 0.3496], ["Zr", "2a", 0.75, 0.25, 0], ["Ge", "2c", 0.25, 0.25, 0.7216]]}}, "notes_on_the_results": {"notes": ["No lower state came from starting with parallel or opposed spins. The first, coarse run had moments, which died in the relaxation."]}, "run_times": {"relaxation_and_ground_state": ["The learned potential PET-MAD, first guess at the structure, which DFT may not use (6 atoms): 14 s on 4 vCPUs (AMD EPYC).", "r²SCAN single point, 11 runs: from 5 s (6 atoms, 294 k-points, light settings) to 36 s (12 atoms, 144 k-points, spin-polarised, light settings) on 4 vCPUs, summing to 2.6 min.", "r²SCAN single point (12 atoms, 144 k-points, spin-polarised, light settings): 8 s on 16 vCPUs (AMD EPYC).", "r²SCAN relaxation, 2 runs (6 atoms, 294 k-points, spin-polarised, 5 steps): 9 to 11 s each on 16 vCPUs (AMD EPYC).", "r²SCAN single point with band energies (6 atoms, 384 k-points, bands at 160 k-points): 12 s on 4 vCPUs (Intel Xeon).", "Together these used 20 vCPU-minutes."]}}